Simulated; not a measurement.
{"formula": "LaY3Mg6", "space_group": "P2_1/m", "property": "relaxed structure and formation energy", "method": {"name": "r²SCAN", "program": "dft", "known_error": "On alloys and other crystals with few anions or none in our tests, it missed measured formation enthalpies by 0.05 eV per atom and volumes by 1.5% on average. Its competing phases and elements may have used any of our builds. Put on one zero, their energies agreed within 0.13 meV per atom in nine of ten, but about one magnetic run in fifty ended in another state."}, "notes": ["A learned potential took the relaxation's first steps, and DFT finished it. No distortion of lower symmetry was looked for, except any that an order of spins or orbitals brings, so the crystal may be unstable against one.", "The hull is built from a list of measured and predicted phases of these elements, in the same method. Most of those were relaxed by a learned potential and then loosely by DFT, which in a few left the potential's cell as it was.", "In our tests the cohesive energies of 22 transition metals missed by 0.4 eV per atom on average, and a compound carries its elements' errors in proportion.", "The states at the Fermi level are averaged over about 0.1 eV.", "A label such as Y1 counts that element's sites, in the structure's order.", "The formation energy is relative to double hcp La, hcp Y (ferromagnetic in r²SCAN, unlike the real metal; the moments lower that metal by about 40 meV per Y atom) and hcp Mg.", "Our list of phases has no other structure of this formula, so none was compared."], "caution": "Some of these results are doubtful; see the notes after them.", "values": {"formation_energy_eV_per_atom": -0.088, "energy_above_hull_meV_per_atom": 41, "cohesive_energy_eV_per_atom": 2.74, "band_gap_eV": 0.0, "states_at_fermi_level_per_eV_per_atom": 0.79, "unenhanced_sommerfeld_coefficient_mJ_per_K2_per_mol_of_atoms": 1.86, "density_g_per_cm3": 3.34, "volume_Å3_per_atom": 27.4, "magnetic_order": "ferromagnetic", "kind_of_order_is_decided_in_this_method": false, "net_moment_μB_per_formula_unit": 0.74, "dimensions_of_bonding": 3, "is_polar": false, "nearest_neighbours_Å": {"Mg–Mg": 3.18, "Y–Mg": 3.2, "La–Mg": 3.25}, "neighbours": {"La": "10 Mg at 3.25 to 3.79 Å, 2 Y at 3.82 and 3.86 Å and 2 La at 3.90 Å", "Y1": "11 Mg at 3.20 to 3.76 Å and 3 Y (1 at 3.83 and 2 at 3.85 Å)", "Y2": "9 Mg at 3.20 to 3.75 Å, 4 Y (2 at 3.73 and 2 at 3.87 Å) and 1 La at 3.86 Å", "Y3": "8 Mg at 3.26 to 3.35 Å, 5 Y (2 at 3.73, 1 at 3.83 and 2 at 3.85 Å) and 1 La at 3.82 Å", "Mg1 and Mg4": "4 Y at 3.20 to 3.39 Å, 1 Mg at 3.27 to 3.28 Å and 3 La at 3.28 to 3.48 Å", "Mg2": "5 Y at 3.23 to 3.41 Å, 1 La at 3.25 Å and 2 Mg at 3.28 Å", "Mg3": "7 Y at 3.24 to 3.36 Å and 1 Mg at 3.27 Å", "Mg5": "8 Mg (1 at 3.18, 2 at 3.27 and 5 at 3.28 Å), 4 Y (2 at 3.73, 1 at 3.75 and 1 at 3.76 Å) and 2 La at 3.79 Å", "Mg6": "3 Mg (1 at 3.18 and 2 at 3.28 Å), 4 Y (3 at 3.25 and 1 at 3.35 Å) and 1 La at 3.29 Å"}, "lowest_mixture_of_other_formulas": [{"formula": "YMg", "space_group": "Pm-3m", "share_of_atoms": 0.6, "formation_energy_eV_per_atom": -0.112, "structure_is_from": "the Materials Project"}, {"formula": "LaMg3", "space_group": "Fm-3m", "share_of_atoms": 0.4, "formation_energy_eV_per_atom": -0.152, "structure_is_from": "the Materials Project"}], "energy_above_that_mixture_meV_per_atom": 41}, "structure": {"cell": {"a": 9.353, "b": 5.343, "c": 11.412, "beta": 106.08}, "sites": [["La", "2e", 0.0546, 0.25, 0.3957], ["Y", "2e", 0.2461, 0.25, 0.0016], ["Y", "2e", 0.4564, 0.25, 0.6076], ["Y", "2e", 0.6491, 0.25, 0.2035], ["Mg", "2e", 0.149, 0.25, 0.7097], ["Mg", "2e", 0.348, 0.25, 0.2964], ["Mg", "2e", 0.5528, 0.25, 0.9032], ["Mg", "2e", 0.7436, 0.25, 0.5068], ["Mg", "2e", 0.8502, 0.25, 0.8057], ["Mg", "2e", 0.948, 0.25, 0.0956]], "relaxed_in": "r²SCAN", "before_relaxation": {"source": "a calculated one from the Alexandria database", "space_group": "P2_1/m", "cell": {"a": 9.328, "b": 5.346, "c": 11.407, "beta": 106.45}, "sites": [["La", "2e", 0.0542, 0.25, 0.395], ["Y", "2e", 0.2469, 0.25, 0.0015], ["Y", "2e", 0.4565, 0.25, 0.6069], ["Y", "2e", 0.6484, 0.25, 0.2026], ["Mg", "2e", 0.1502, 0.25, 0.7086], ["Mg", "2e", 0.3478, 0.25, 0.2961], ["Mg", "2e", 0.553, 0.25, 0.9023], ["Mg", "2e", 0.7446, 0.25, 0.5059], ["Mg", "2e", 0.85, 0.25, 0.8043], ["Mg", "2e", 0.9479, 0.25, 0.0949]]}}, "notes_on_the_results": {"notes": ["The magnetic order is undecided, since the lowest states are too close to rank with confidence. DFT often gives a metal weak moments that the real one lacks, so this one's may not be real."]}, "run_times": {"relaxation_and_ground_state": ["The learned potential PET-MAD, first guess at the structure, which DFT may not use (20 atoms): 16 s on 4 vCPUs (AMD EPYC).", "r²SCAN single point (20 atoms, 18 k-points, spin-polarised): 1.8 min on 4 vCPUs (Intel Xeon).", "r²SCAN single point, 16 runs: from 7 s (20 atoms, 60 k-points, light settings) to 5.0 min (40 atoms, 36 k-points, spin-polarised, light settings) on 16 vCPUs, summing to 23 min.", "r²SCAN relaxation (20 atoms, 72 k-points, spin-polarised, 5 steps): 50 s on 16 vCPUs (AMD EPYC).", "r²SCAN single point with band energies (20 atoms, 192 k-points, bands at 133 k-points, spin-polarised): 4.0 min on 16 vCPUs (Intel Xeon).", "Together these used 7.6 vCPU-hours."]}}